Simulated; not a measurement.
{"formula": "Sr2SiO4", "space_group": "P2_1/c", "property": "point defect", "of": {"defect": "Cl on O's site", "site": ["O", "4e", 0.2908, 0.0042, 0.5699]}, "method": {"name": "r²SCAN supercell at one k-point, searched from several starting structures in PBEsol, relaxed in VASP, given its energies by single points in our DFT code, corrected for its size, and set against HSE06's band edges, with VASP's changes of energy in a larger supercell of 252 atoms", "program": "VASP 6.6.1 for the supercells' structures, with our DFT code for their energies, our DFT code for the band edges and the permittivity, and pydefect 0.10.1 for the correction", "known_error": "Twenty donors' levels were 0.15 eV from measured ones on average, but the seven deeper than 0.1 eV were 0.4 off and the worst 1.4; formation energies were 0.5 eV off for Schottky and Frenkel pairs, nearly all in halides, and a like calculation of neutral oxygen vacancies was 0.8 eV off; those tests had no larger supercell. All those tests but the oxygen vacancies' had VASP's energies for the supercells, and not our DFT code's. The cells weren't relaxed again in our DFT code, which would usually change the energies only slightly."}, "notes": ["Only the nearest neighbours are listed, so longer bonds may be left out. An element's sites are numbered in the order in which the structure lists them. HSE06 often makes so wide a gap too narrow, by a few tenths of an eV or, in the widest, by over 2 eV, so levels may lie further from one edge or both than is given, and one just inside the true gap may be missed. The edges' error also passes into the formation energies of charged states, and of those with a shallow or localised carrier.", "The remaining notes are on the crystal's structure and ground state.", "The gap in r²SCAN is typically 20 to 30% too narrow, by our tests."], "caution": "Some of these results are doubtful; see the notes after them.", "values": {"host_band_gap_eV": 6.34, "stable_charges": null, "transition_levels": [{"charges": "+1/0", "above_valence_band_eV": null, "below_conduction_band_eV": null}, {"charges": "0/-1", "above_valence_band_eV": null, "below_conduction_band_eV": null}], "formation_energy_with_fermi_level_at_valence_band_top_eV": {"+1": -1.35, "0": null, "-1": 9.27}, "formation_energy_with_fermi_level_in_mid_gap_eV": 1.82, "growth_for_these_energies": {"favours_the_defect": "most", "chemical_potentials_from_elements_at_0_K_eV": {"Cl": -3.42, "O": -4.88}, "in_equilibrium_with": ["elemental Si", "solid Sr₅SiO₄Cl₆ (structure by analogy)"]}, "unpaired_electrons": {"+1": 0, "0": 1, "-1": 0}}, "structure": {"cell": {"a": 5.672, "b": 7.089, "c": 11.007, "beta": 117.84}, "sites": [["Sr", "4e", 0.0296, 0.0004, 0.3026], ["Sr", "4e", 0.3135, 0.1579, 0.0767], ["Si", "4e", 0.3394, 0.7212, 0.0812], ["O", "4e", 0.155, 0.6773, 0.6411], ["O", "4e", 0.2428, 0.6817, 0.4291], ["O", "4e", 0.2908, 0.0042, 0.5699], ["O", "4e", 0.3459, 0.2307, 0.8222]], "relaxed_in": "r²SCAN", "starting_structure": "a calculated one from the Materials Project"}, "ground_state": {"method": "r²SCAN", "program": "our DFT code", "energy_above_hull_meV_per_atom": 0, "magnetic_order": "none"}, "notes_on_the_results": {"notes": ["Charges from +1 to −1 were calculated, in a supercell of 112 atoms whose images lie 12.1 Å apart. There, at one mean-value k-point, away from Γ, VASP relaxed 38 defect structures with PBEsol, and then, with r²SCAN, the best at each charge that the defect held. A relaxation stops, often at its first step in the second functional, once it is predicted to gain under 4 meV more in the first or 8 meV in the second, and that gain is counted. One that runs out of steps may have up to 50 meV left. The size correction (after Kumagai and Oba) uses a static permittivity of 9.8 to 14.8 by axis. Each of three sites of O had its own search through the charges. The numbers here are for the site O3, on which the defect costs least in r²SCAN, to within 0.05 eV, at a charge of 0. Of the four sites that O has, only three were calculated.", "Aligned by the mean electrostatic potential, HSE06's valence-band top lies 0.79 eV below r²SCAN's, and its conduction-band bottom 0.13 eV above r²SCAN's, whose gap is 5.41 eV with the supercell's settings. Unless it is said below, a deep level stays put while those edges move, so its depth changes by that edge's shift.", "The formation energies and levels are from single points in our DFT code with r²SCAN, at the same k-point, on the structures that VASP relaxed: the perfect cell's and the defect's at charges of +1, 0 and −1, and also as the trapped electron distorts it. The elements' energies are our DFT code's too, as the chemical potentials are. The structures, the spins, the orbitals that decide which states count, the changes in the larger supercell and the relaxation that follows a capture are VASP's. So are r²SCAN's own gap and band edges above. Any other structure's energy is VASP's, plus the two codes' difference at the nearest of those charges.", "With r²SCAN, VASP also relaxed the states that are stable or nearly so in a larger supercell, of 252 atoms whose images lie 15.3 Å apart, and corrected them likewise. That changed their energies by −0.10 eV at +1, −0.14 eV at 0 with the electron trapped and −0.11 eV at −1. The results include those changes, while the structures, the relaxation that follows a capture and any other state's energy are the first cell's. Counting from the valence-band top, the first cell alone gave (+1/0) at 4.93 eV; (0/−1) unsettled at 5.70 eV. Not all of that is settled.", "The charges' crossing (+1/−1) lies 5.31 eV above the valence-band top.", "At a charge of +1, it has 1 Si at 2.07 Å and 2 Sr at 2.62 to 2.98 Å, where O had 1 Si at 1.62 Å and 2 Sr at 2.40 to 2.60 Å, and lies 0.4 Å off the site. At a charge of −1, it has 1 Si at 2.55 Å, 5 Sr at 2.57 to 3.16 Å and 3 O at 2.80 to 2.92 Å, where O had 1 Si at 1.62 Å, 3 Sr at 2.40 to 2.77 Å and 1 O at 2.67 Å, and lies 0.7 Å off the site, and one O atom has moved 1.1 Å away from the defect's site. At a charge of 0 the defect has the localised electron. 29% of its orbital is on one Si, with 30% in all on two O and 21% on one Cl nearby. The Si's 3 bonds to O, of 1.59 Å, lengthen by between 0.04 and 0.07 Å, and its bond to Cl, of 2.07 Å, lengthens by 0.22 Å. The Si moves 0.35 Å relative to those neighbours.", "The following capture's numbers are only for information, and aren't settled, since the energy of one of its two charges isn't. At a charge of 0 the defect can capture a hole from the valence-band top, which frees 4.89 eV. The atoms then move, by 5.4 amu^½ Å in mass-weighted distance, and give 2.69 eV to phonons, so the emission peaks at 2.19 eV. Of that relaxation, 0.40 eV is the correction for the cell's size, mostly for the ions' polarisation beyond it. The motion and its forces are only those within the cell. By the forces that set off that motion, the phonons' mean energy is 48 meV, and so the Huang–Rhys factor is 56. That makes the band 0.85 eV wide at half its height in the cold, and 0.99 eV at 300 K. The two states' parabolas cross 0.45 eV up, which is the classical barrier to capture without light. Any error in HSE06's gap passes into these energies.", "The levels on the other sites are only for information, and are from r²SCAN's energies in the first supercell, counted from HSE06's valence-band top. On O1 it costs 0.17 eV less in mid-gap, and has (+1/−1) at 5.18 eV. On O4 it costs 0.01 eV less in mid-gap, and has (+1/−1) at 5.21 eV.", "At a charge of 0 the electron is loosely trapped. In our tests such ones came out up to 1.1 eV deeper than in HSE06, so that charge's energy and levels aren't settled.", "These numbers aren't settled, and are only for information. The charges that came out stable are +1, 0 and −1. With the Fermi level at the valence-band top, the formation energy came out at 3.54 eV at a charge of 0. A localised carrier's energy is from an orbital of the distorted cell without it, and moves with its band edge from r²SCAN to HSE06. Counted from the valence-band top, the runs put the level (+1/0) at 4.89 eV and the level (0/−1) at 5.73 eV.", "Cl₂ and O₂ are taken as no richer than at 1000 K and 1 bar, and all else is at 0 K. With the Fermi level less than 1.35 eV above the valence-band top its energy is below zero, so it would form until it had pushed the Fermi level back. The supercell's shape and volume were held, and the strain around this Cl reaches its images, so the formation energies may be too high or too low."]}, "run_times": {"this_property": ["Our DFT code, r²SCAN single point, 6 runs: from 17 s (28 atoms, 24 k-points) to 89 s (112 atoms, 1 k-point, spin-polarised) on 4 vCPUs, summing to 6.0 min.", "Our DFT code, HSE06 single point with band energies (28 atoms, 18 k-points, bands at 6 k-points): 2.5 min on 16 vCPUs (AMD EPYC).", "Our DFT code, r²SCAN single point with band energies (28 atoms, 48 k-points, bands at 4 k-points): 12 s on 16 vCPUs (AMD EPYC).", "Our DFT code, r²SCAN single point with band energies (28 atoms, 48 k-points, bands at 14 k-points): 23 s on 4 vCPUs (Intel Xeon).", "Our DFT code, r²SCAN DFPT Γ-point phonons, permittivity and Born charges with their ground state (28 atoms, 24 k-points, further k-points of its own for the field's response): 69 s on 16 vCPUs (AMD EPYC).", "pydefect, finite-size charge corrections, 44 runs: 2 to 5 s each on 4 vCPUs, summing to 1.7 min.", "Its runs, timed or not, include those on the perfect crystal, and any on an element, but not those behind its hull of competing phases."]}}